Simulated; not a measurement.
{"formula": "RhPdZnSn", "space_group": "F-43m", "property": "relaxed structure and formation energy", "method": {"name": "r²SCAN", "program": "dft", "known_error": "On alloys and other crystals with few anions or none in our tests, it missed measured formation enthalpies by 0.05 eV per atom and volumes by 1.5% on average. Its competing phases and elements may have used any of our builds. Put on one zero, their energies agreed within 0.13 meV per atom in nine of ten, but about one magnetic run in fifty ended in another state."}, "notes": ["A learned potential took the relaxation's first steps, and DFT finished it. No distortion of lower symmetry was looked for, except any that an order of spins or orbitals brings, so the crystal may be unstable against one.", "The values with spin–orbit coupling rest on a further run, with no atom moved. All the others leave it out.", "The hull is built from a list of measured and predicted phases of these elements, in the same method. Most of those were relaxed by a learned potential and then loosely by DFT, which in a few left the potential's cell as it was.", "In our tests the cohesive energies of 22 transition metals missed by 0.4 eV per atom on average, and a compound carries its elements' errors in proportion.", "The states at the Fermi level are averaged over about 0.1 eV.", "Our list of phases has no other structure of this formula, so none was compared.", "r²SCAN puts grey tin, the reference for Sn, about 0.1 eV per atom too far below white tin, the metal (against the real difference in Mehl et al., arXiv:2010.07168). So a metal's formation energy can be about 0.1 eV too high for each Sn atom, as our fit to measured intermetallics also finds, with a wide scatter. That changes its energy above the hull only where elemental Sn is a competing phase."], "structure": {"cell": {"a": 6.274}, "sites": [["Rh", "4a", 0, 0, 0], ["Pd", "4b", 0.5, 0.5, 0.5], ["Zn", "4c", 0.25, 0.25, 0.25], ["Sn", "4d", 0.75, 0.75, 0.75]], "relaxed_in": "r²SCAN", "before_relaxation": {"source": "a calculated one from the Alexandria database", "space_group": "F-43m", "cell": {"a": 6.336}, "sites": [["Rh", "4a", 0, 0, 0], ["Pd", "4b", 0.5, 0.5, 0.5], ["Zn", "4c", 0.25, 0.25, 0.25], ["Sn", "4d", 0.75, 0.75, 0.75]]}}, "values": {"formation_energy_eV_per_atom": -0.461, "energy_above_hull_meV_per_atom": 85, "cohesive_energy_eV_per_atom": 4.03, "band_gap_eV": 0.0, "states_at_fermi_level_per_eV_per_atom": 0.51, "unenhanced_sommerfeld_coefficient_mJ_per_K2_per_mol_of_atoms": 1.2, "density_g_per_cm3": 10.58, "volume_Å3_per_atom": 15.44, "magnetic_order": "none", "formation_energy_with_spin_orbit_eV_per_atom": -0.456, "band_gap_with_spin_orbit_eV": 0.0, "states_at_fermi_level_with_spin_orbit_per_eV_per_atom": 0.51, "dimensions_of_bonding": 3, "is_polar": false, "nearest_neighbours_Å": {"Pd–Zn": 2.72, "Rh–Sn": 2.72, "Rh–Zn": 2.72}, "neighbours": {"Rh": "4 Sn at 2.72 Å, 4 Zn at 2.72 Å and 6 Pd at 3.14 Å", "Pd": "4 Zn at 2.72 Å, 4 Sn at 2.72 Å and 6 Rh at 3.14 Å", "Zn": "4 Rh at 2.72 Å, 4 Pd at 2.72 Å and 6 Sn at 3.14 Å", "Sn": "4 Rh at 2.72 Å, 4 Pd at 2.72 Å and 6 Zn at 3.14 Å"}, "lowest_mixture_of_other_formulas": [{"formula": "RhPdSn2", "space_group": "Pmc2_1", "share_of_atoms": 0.4, "formation_energy_eV_per_atom": -0.511, "structure_is_by_analogy": true}, {"formula": "PdZn", "space_group": "P4/mmm", "share_of_atoms": 0.3, "formation_energy_eV_per_atom": -0.596, "structure_is_from": "the Materials Project"}, {"formula": "Rh3Zn2Sn", "space_group": "P-3m1", "share_of_atoms": 0.3, "formation_energy_eV_per_atom": -0.543, "structure_is_by_analogy": true}], "energy_above_that_mixture_meV_per_atom": 85}, "notes_on_the_results": {"notes": ["The formation energy is relative to fcc Rh, fcc Pd (ferromagnetic in r²SCAN, unlike the real metal; the moments lower that metal by about 10 meV per Pd atom), hcp Zn and grey Sn.", "No lower state came from starting with parallel or opposed spins."]}, "run_times": {"relaxation_and_ground_state": ["The learned potential PET-MAD, first guess at the structure, which DFT may not use (4 atoms): 10 s on 4 vCPUs (AMD EPYC).", "r²SCAN single point, 7 runs: from 6 s (4 atoms, 5×5×5 k-mesh, spin-polarised) to 30 s (8 atoms, 256 k-points, spin-polarised, light settings) on 4 vCPUs (Intel Xeon), summing to 95 s.", "r²SCAN relaxation, 2 runs (4 atoms, 4 steps): 11 s (9×9×9 k-mesh) and 17 s (15×15×15 k-mesh) on 4 vCPUs (Intel Xeon).", "r²SCAN single point with band energies (4 atoms, 9×9×9 k-mesh, bands at 132 k-points): 23 s on 4 vCPUs (Intel Xeon).", "r²SCAN single point with density of states (4 atoms, 13×13×13 k-mesh): 15 s on 4 vCPUs (Intel Xeon).", "r²SCAN+SOC single point with density of states (4 atoms, 13×13×13 k-mesh): 15 s on 16 vCPUs (Intel Xeon).", "Together these used 15 vCPU-minutes."]}}